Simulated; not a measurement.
{"formula": "Ca2RhF8", "space_group": "C2/m", "property": "electric field gradients and quadrupole couplings", "method": {"name": "r²SCAN", "program": "dft", "known_error": "In our tests on 74 crystals, none a known magnet or with a U, 83 quadrupole couplings lay typically 10% from the measured ones, but small ones can be far off, and in four salts with nearly degenerate d orbitals Fe's Mössbauer splittings were mostly 1.6 to 3 times too large."}, "notes": ["The gradients are for atoms at rest. Vzz is the tensor's principal value of largest size. A coupling is the size of eQVzz/h, for the isotope's tabulated quadrupole moment Q (Stone, IAEA, INDC(NDS)-0833, 2021). A site's number counts its element's sites in the structure's order.", "The remaining notes are on the crystal's structure and ground state.", "r²SCAN can choose the wrong magnetic order, or give one to a crystal that really has none."], "caution": "The crystal's structure or ground state is in some doubt; see the notes after the results.", "structure": {"cell": {"a": 9.57, "b": 7.263, "c": 4.509, "beta": 109.64}, "sites": [["Ca", "4i", 0.3434, 0, 0.6417], ["Rh", "2a", 0, 0, 0], ["F", "4i", 0.1217, 0, 0.7508], ["F", "4i", 0.4092, 0, 0.1916], ["F", "8j", 0.1341, 0.1813, 0.2617]], "relaxed_in": "r²SCAN", "starting_structure": "a calculated one from the Alexandria database"}, "values": {"sites": {"Ca": {"Vzz_1e21_V_per_m2": 2.41, "asymmetry": 0.41, "Vzz_axis": "towards a neighbouring F", "isotope": "43Ca", "quadrupole_coupling_size_MHz": 2.38, "highest_NQR_line_MHz": 0.5}, "Rh": {"Vzz_1e21_V_per_m2": -21.3, "asymmetry": 0.51}, "F1": {"Vzz_1e21_V_per_m2": 16.9, "asymmetry": 0.55}, "F2": {"Vzz_1e21_V_per_m2": 2.06, "asymmetry": 0.52}, "F3": {"Vzz_1e21_V_per_m2": 17.2, "asymmetry": 0.24}}}, "ground_state": {"method": "r²SCAN", "program": "dft", "energy_above_hull_meV_per_atom": 0, "magnetic_order": "ferromagnetic", "kind_of_order_is_decided_in_this_method": false}, "notes_on_the_results": {"notes": ["The gradients are those of the magnetic state, whose order, uneven filling of the orbitals or slight distortion can give a site a gradient or an asymmetry that the structure's symmetry forbids. Where it makes a site's atoms differ, the largest is given. Vzz runs from +16.4 to +17.2 at F3. An NQR line leaves out the hyperfine field of that order, which would split it.", "The remaining notes are on the crystal's structure and ground state.", "The magnetic order is undecided, since the lowest states are too close to rank with confidence.", "A distortion to a lower symmetry strains the crystal by up to 0.7% and shifts atoms by up to 0.04 Å, which is averaged out in the structure that is given.", "Without a U, the gap in r²SCAN of a compound with moments on an open d shell can be several times too narrow.", "The ground state leaves out spin–orbit coupling, which is strong on Rh, and can change or remove the moments, and with them the order and any gap."]}, "run_times": {"this_property": ["r²SCAN single point with electric field gradients (22 atoms, 144 k-points, spin-polarised): 51 s on 16 vCPUs (AMD EPYC)."]}}